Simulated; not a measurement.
{"material": "amorphous MgSiO₃ on monolayer MoS₂", "family": "amorphous insulators on monolayer channels", "design": {"channel": "MoS2", "host": "Si", "guest": "Mg", "share": 0.5, "nitrogen": 0}, "what": "one periodic stack of amorphous MgSiO₃ and monolayer MoS₂, with two interfaces", "formula": "Mg27Mo12H8O85S24Si27", "method": "A stack is periodic, with one perfect trigonal prismatic sheet of 12 formula units between the two faces of a film of the insulator. The film was melted and quenched alone by the learned potential PET-MAD, with every mass set to 25 u, and four hydrogens on each face, which extra anions balance (two H₂O in an oxide). Restraints kept it within 21 Å, the anions apart, and each hydrogen on an anion near its face. That potential, with D3's dispersion, laid the sheet on the film and set the stack's height. Then r²SCAN+rVV10 relaxed its atoms for up to about eight steps at Γ, and r²SCAN at one other k-point lined up the sheet and the film's middle by the potentials at their atoms. The insulator's edges are medians over 6 cells of the glass alone, which PET-MAD quenched and r²SCAN relaxed. They are from PBE0 with 1/ε∞ of exact exchange, in one snapshot of PET-MAD's zero-point and 300 K vibrations. The sheet is cut from the 2H crystal, as r²SCAN+rVV10 relaxes that. Its edges are the free sheet's in HSE06, each moved as spin–orbit coupling moves r²SCAN's. The code is our DFT code, but for the crystal, the spin–orbit shifts and the glass's ε∞, which are VASP's.", "check_against_measurements": {"summary": "This method failed its check, against 20 barriers for holes by photoemission on MoS₂ and WS₂ of one or more layers. A change of insulator was 1.31 eV off (root mean square), where 0.5 was allowed and predicting no change gives 1.28. The values were 1.0 eV off, and the worst, one each of TiO₂ and ZnO, 2.5 eV. Three changes of channel on silica were 0.95 eV off, against 0.57. Six conduction edges by internal photoemission were from 0.4 eV too low to 1.4 eV too high. These figures are from before hydrogen was tethered to the anions in the melt. The channel's gap, which the barrier for electrons subtracts, is unchecked, as are the density, the permittivity and the bonds.", "properties": {}}, "caveats": ["The barriers rest on the dipoles of the film's faces, which the potential and the assumed amount of hydrogen set, and the standard errors leave that out. The potential feels no long-range field, and nothing keeps a film unpolarised. So a stack's barriers are for the film's middle, between faces whose own can differ by 2 eV. An insulator that is grown on a sheet may meet it quite differently, and its screening of the sheet's gap isn't included.", "A stack has a gap if r²SCAN gives it over 0.3 eV at its one k-point. The others are averaged in, and the mean is unsound if they are the majority.", "By our own rule, a cell is partly crystallised if its cations' strongest Bragg peak is over half a perfect crystal's. Glassy ones have 0.15 to 0.4 of it, and some lie between.", "The hybrid's gaps of these glasses can miss those of real films by about 2 eV either way. Silica's is 9.9 eV against a measured 8.9 (Afanas'ev and Stesmans, 2000).", "The quick quench leaves defects in some films, such as molecules of water, or silicon with under four anions."], "against_photoemission": "This very pair wasn't compared. In the check's SiO₂ on monolayer MoS₂, the insulator's conduction edge over the channel's valence edge is 1.41 eV above one group's measured value. In the check's SiO₂ on multilayer MoS₂, the insulator's conduction edge over the channel's valence edge is 0.97 eV above one group's measured value. This design may miss by another amount.", "this_stack": {"electron_barrier_ev": 2.332, "hole_barrier_ev": 3.439, "r2scan_gap_at_one_k_point_ev": 2.117}, "mean_of_all_stacks": {"electron_barrier_ev": 2.913, "hole_barrier_ev": 2.859, "percent_with_a_gap": 100.0}, "partly_crystallised": false, "strongest_bragg_peak_of_the_cations": 0.15, "closest_pair_across_without_hydrogen": {"atoms": "S–O", "angstrom": 2.85}, "hydrogens_on_no_anion": 0, "oxygens_with_two_or_more_hydrogens": 0, "silicons_with_under_four_anions": 0, "quench_ps": 14.1, "structure_from_learned_potential": {"lattice_angstrom": [[11.0, 0.0, 0.0], [-5.5, 9.526, 0.0], [0.0, 0.0, 26.133]], "sites_fractional": [["Mo", 0.1696, 0.6727, 0.0522], ["S", 0.8361, 0.3387, 0.9923], ["S", 0.8356, 0.3395, 0.1115], ["Mo", 0.3375, 0.0056, 0.0518], ["S", 0.0033, 0.6718, 0.9923], ["S", 0.0025, 0.6724, 0.1113], ["Mo", 0.1706, 0.173, 0.0519], ["S", 0.8353, 0.8386, 0.9922], ["S", 0.8358, 0.8397, 0.111], ["Mo", 0.3369, 0.5057, 0.0528], ["S", 0.0035, 0.1726, 0.9925], ["S", 0.0033, 0.1719, 0.1111], ["Mo", 0.5034, 0.8397, 0.0529], ["S", 0.1702, 0.5059, 0.9933], ["S", 0.1689, 0.5061, 0.1119], ["Mo", 0.5028, 0.3383, 0.0523], ["S", 0.1705, 0.0064, 0.9923], ["S", 0.1711, 0.0064, 0.1105], ["Mo", 0.6697, 0.6724, 0.0523], ["S", 0.337, 0.3395, 0.9931], ["S", 0.3367, 0.3385, 0.1119], ["Mo", 0.8359, 0.0055, 0.0518], ["S", 0.5041, 0.674, 0.9939], ["S", 0.5037, 0.6731, 0.1125], ["Mo", 0.6698, 0.1725, 0.052], ["S", 0.3371, 0.8383, 0.9929], ["S", 0.3357, 0.8394, 0.1118], ["Mo", 0.8363, 0.5053, 0.0518], ["S", 0.5035, 0.1727, 0.9925], ["S", 0.5033, 0.172, 0.1115], ["Mo", 0.0026, 0.8387, 0.0515], ["S", 0.669, 0.5054, 0.9926], ["S", 0.6703, 0.5054, 0.1115], ["Mo", 0.0022, 0.3387, 0.0521], ["S", 0.6691, 0.0051, 0.9927], ["S", 0.6707, 0.0072, 0.1117], ["Mg", 0.5017, 0.2452, 0.5131], ["Mg", 0.7979, 0.7454, 0.8286], ["O", 0.4958, 0.4246, 0.5416], ["O", 0.5558, 0.8568, 0.5072], ["O", 0.1974, 0.1533, 0.3714], ["O", 0.2881, 0.6098, 0.6298], ["O", 0.9012, 0.2839, 0.3189], ["Si", 0.3799, 0.5823, 0.6731], ["O", 0.4695, 0.1714, 0.3808], ["O", 0.1348, 0.2817, 0.2947], ["Si", 0.0302, 0.3359, 0.2776], ["O", 0.9241, 0.5662, 0.7108], ["O", 0.7643, 0.1167, 0.3926], ["O", 0.0808, 0.6248, 0.7937], ["O", 0.5885, 0.6426, 0.4784], ["Si", 0.3004, 0.7066, 0.3843], ["O", 0.0451, 0.5377, 0.5915], ["O", 0.1847, 0.3648, 0.8126], ["O", 0.6796, 0.4273, 0.3644], ["Si", 0.4767, 0.5892, 0.8553], ["Si", 0.6555, 0.2942, 0.6127], ["O", 0.1926, 0.9317, 0.5928], ["O", 0.7318, 0.24, 0.6552], ["Si", 0.1315, 0.4759, 0.6207], ["Mg", 0.0495, 0.7329, 0.4573], ["O", 0.0435, 0.0802, 0.4579], ["O", 0.9851, 0.3988, 0.8562], ["O", 0.6122, 0.394, 0.6414], ["O", 0.1556, 0.3627, 0.5818], ["O", 0.0891, 0.7225, 0.2534], ["O", 0.9411, 0.5432, 0.3286], ["O", 0.8872, 0.644, 0.4096], ["Si", 0.2353, 0.0143, 0.6461], ["O", 0.8897, 0.7591, 0.2938], ["Si", 0.5174, 0.3388, 0.3857], ["Mg", 0.4526, 0.3479, 0.692], ["O", 0.2636, 0.1808, 0.8423], ["O", 0.4156, 0.4711, 0.6453], ["Mg", 0.6459, 0.5687, 0.6057], ["Si", 0.3551, 0.963, 0.7349], ["O", 0.4242, 0.6758, 0.82], ["Mg", 0.4976, 0.599, 0.3301], ["O", 0.6679, 0.0568, 0.7874], ["O", 0.6383, 0.9882, 0.6052], ["O", 0.1367, 0.9162, 0.4112], ["O", 0.7753, 0.3835, 0.5664], ["O", 0.8129, 0.8799, 0.5009], ["O", 0.8687, 0.6408, 0.5964], ["O", 0.6412, 0.7314, 0.5756], ["Mg", 0.8193, 0.3366, 0.4915], ["Si", 0.0102, 0.2917, 0.8217], ["O", 0.3187, 0.4463, 0.4722], ["Si", 0.7646, 0.1152, 0.6362], ["O", 0.2983, 0.1472, 0.5276], ["O", 0.9914, 0.8852, 0.2115], ["O", 0.2896, 0.5356, 0.7245], ["Si", 0.2316, 0.9814, 0.5344], ["O", 0.21, 0.7314, 0.3395], ["Mg", 0.6778, 0.848, 0.6374], ["Si", 0.9154, 0.5464, 0.5651], ["O", 0.8434, 0.0003, 0.2822], ["Si", 0.6461, 0.7784, 0.5171], ["Mg", 0.2369, 0.3529, 0.3634], ["Si", 0.0761, 0.9441, 0.7407], ["O", 0.5962, 0.5278, 0.7355], ["Si", 0.9492, 0.6283, 0.7694], ["O", 0.0185, 0.097, 0.5526], ["O", 0.2242, 0.9681, 0.7623], ["O", 0.5172, 0.3761, 0.4482], ["O", 0.6235, 0.172, 0.4835], ["O", 0.673, 0.7646, 0.3456], ["Si", 0.3045, 0.3122, 0.8069], ["O", 0.5497, 0.6442, 0.2572], ["Mg", 0.5712, 0.0794, 0.4162], ["Si", 0.0082, 0.2403, 0.5546], ["O", 0.709, 0.8069, 0.7661], ["O", 0.9395, 0.9631, 0.3714], ["Mg", 0.5562, 0.0233, 0.5434], ["Mg", 0.2801, 0.0233, 0.3554], ["O", 0.9616, 0.7826, 0.7532], ["Mg", 0.1449, 0.4413, 0.4591], ["O", 0.7543, 0.7298, 0.6699], ["Mg", 0.9239, 0.7137, 0.667], ["Mg", 0.8866, 0.371, 0.7124], ["Si", 0.4723, 0.4759, 0.485], ["O", 0.6362, 0.6775, 0.8707], ["O", 0.9718, 0.8706, 0.8637], ["O", 0.0237, 0.0442, 0.7623], ["O", 0.0526, 0.385, 0.6699], ["O", 0.0639, 0.8937, 0.511], ["O", 0.8015, 0.0407, 0.6813], ["Si", 0.9012, 0.27, 0.3808], ["Si", 0.0812, 0.0279, 0.4061], ["O", 0.5345, 0.1698, 0.5803], ["Si", 0.0368, 0.8351, 0.2634], ["Si", 0.8433, 0.5023, 0.3788], ["O", 0.4585, 0.4447, 0.8249], ["Si", 0.9787, 0.9823, 0.5075], ["O", 0.5316, 0.7206, 0.6901], ["O", 0.8214, 0.5829, 0.8098], ["O", 0.8641, 0.3837, 0.4113], ["Mg", 0.0654, 0.0605, 0.8425], ["O", 0.9844, 0.3079, 0.5036], ["O", 0.3251, 0.9532, 0.6739], ["Si", 0.0901, 0.6247, 0.2991], ["O", 0.2056, 0.651, 0.4391], ["O", 0.5612, 0.2271, 0.8312], ["Mg", 0.7391, 0.79, 0.27], ["O", 0.4897, 0.1182, 0.7416], ["O", 0.944, 0.5644, 0.5044], ["O", 0.3268, 0.9204, 0.5113], ["O", 0.9631, 0.2772, 0.7607], ["Mg", 0.1494, 0.3349, 0.727], ["O", 0.8822, 0.2029, 0.5928], ["O", 0.3058, 0.291, 0.7454], ["Mg", 0.8473, 0.0591, 0.7587], ["O", 0.1192, 0.5067, 0.2752], ["Si", 0.6536, 0.6881, 0.7205], ["Mg", 0.7641, 0.9634, 0.3555], ["O", 0.3814, 0.8427, 0.7561], ["O", 0.7335, 0.327, 0.7613], ["O", 0.9436, 0.2625, 0.2253], ["O", 0.0807, 0.9356, 0.677], ["Mg", 0.8387, 0.7566, 0.3656], ["O", 0.4272, 0.8635, 0.4026], ["O", 0.941, 0.1359, 0.843], ["O", 0.3668, 0.5243, 0.9036], ["Mg", 0.3757, 0.7979, 0.4768], ["Mg", 0.6368, 0.4317, 0.7955], ["O", 0.3341, 0.5876, 0.3652], ["Mg", 0.3244, 0.3097, 0.5869], ["O", 0.4374, 0.4054, 0.3554], ["O", 0.3027, 0.1809, 0.6443], ["Mg", 0.2614, 0.6442, 0.7784], ["O", 0.0592, 0.32, 0.3985], ["Mg", 0.0564, 0.0805, 0.3061], ["Mg", 0.5515, 0.8504, 0.7855], ["O", 0.1558, 0.9722, 0.2936], ["Si", 0.6221, 0.1748, 0.7812], ["H", 0.0563, 0.927, 0.1833], ["H", 0.8403, 0.0654, 0.258], ["H", 0.5023, 0.596, 0.2267], ["H", 0.9919, 0.271, 0.1935], ["H", 0.2743, 0.5098, 0.8973], ["H", 0.0236, 0.8255, 0.8736], ["H", 0.4618, 0.1773, 0.84], ["H", 0.0088, 0.4875, 0.8389]]}, "structure_after_r2scan": {"lattice_angstrom": [[11.0, 0.0, 0.0], [-5.5, 9.526, 0.0], [0.0, 0.0, 26.133]], "sites_fractional": [["Mo", 0.1738, 0.6821, 0.0482], ["S", 0.8406, 0.3485, 0.9879], ["S", 0.8403, 0.3488, 0.1077], ["Mo", 0.3415, 0.0152, 0.0478], ["S", 0.0072, 0.6818, 0.9879], ["S", 0.0067, 0.682, 0.1075], ["Mo", 0.1746, 0.1826, 0.0481], ["S", 0.8394, 0.8478, 0.9878], ["S", 0.8398, 0.8486, 0.1073], ["Mo", 0.3409, 0.5153, 0.0486], ["S", 0.0078, 0.1824, 0.988], ["S", 0.0072, 0.1818, 0.1075], ["Mo", 0.5077, 0.8487, 0.0486], ["S", 0.1739, 0.5153, 0.9889], ["S", 0.1733, 0.5152, 0.1081], ["Mo", 0.5073, 0.3482, 0.0482], ["S", 0.1742, 0.0157, 0.988], ["S", 0.1748, 0.0153, 0.1068], ["Mo", 0.6739, 0.6819, 0.0482], ["S", 0.3411, 0.3487, 0.9888], ["S", 0.341, 0.3484, 0.1082], ["Mo", 0.8403, 0.015, 0.0477], ["S", 0.5079, 0.6826, 0.9893], ["S", 0.5077, 0.6819, 0.1085], ["Mo", 0.6743, 0.1821, 0.0479], ["S", 0.3413, 0.8481, 0.9883], ["S", 0.3404, 0.8487, 0.108], ["Mo", 0.8405, 0.515, 0.0478], ["S", 0.5077, 0.1822, 0.988], ["S", 0.5077, 0.1815, 0.1077], ["Mo", 0.0064, 0.8483, 0.0476], ["S", 0.6735, 0.5151, 0.9881], ["S", 0.6743, 0.515, 0.1078], ["Mo", 0.0068, 0.3487, 0.048], ["S", 0.6734, 0.0146, 0.9881], ["S", 0.6749, 0.0159, 0.1079], ["Mg", 0.5017, 0.2434, 0.5142], ["Mg", 0.792, 0.7413, 0.8317], ["O", 0.4967, 0.4235, 0.5426], ["O", 0.5548, 0.8546, 0.5078], ["O", 0.1977, 0.1521, 0.3722], ["O", 0.2849, 0.6079, 0.632], ["O", 0.9017, 0.2813, 0.3194], ["Si", 0.3773, 0.5793, 0.6748], ["O", 0.4705, 0.1711, 0.3818], ["O", 0.1344, 0.2787, 0.2954], ["Si", 0.0301, 0.3328, 0.2778], ["O", 0.9189, 0.5607, 0.712], ["O", 0.7653, 0.1149, 0.3934], ["O", 0.0768, 0.6203, 0.7946], ["O", 0.5909, 0.6417, 0.4795], ["Si", 0.299, 0.7035, 0.385], ["O", 0.0429, 0.5357, 0.5931], ["O", 0.1827, 0.3588, 0.8144], ["O", 0.6802, 0.4267, 0.3648], ["Si", 0.4714, 0.585, 0.8558], ["Si", 0.6539, 0.2921, 0.614], ["O", 0.1912, 0.9317, 0.5938], ["O", 0.7296, 0.237, 0.6564], ["Si", 0.1283, 0.4734, 0.6226], ["Mg", 0.0488, 0.7301, 0.458], ["O", 0.0432, 0.0792, 0.4587], ["O", 0.9864, 0.3964, 0.8585], ["O", 0.6108, 0.3924, 0.6425], ["O", 0.153, 0.3616, 0.5834], ["O", 0.0915, 0.7209, 0.2533], ["O", 0.9383, 0.5403, 0.3275], ["O", 0.8899, 0.6427, 0.4092], ["Si", 0.2339, 0.0144, 0.6471], ["O", 0.8931, 0.7631, 0.2912], ["Si", 0.5185, 0.3386, 0.3865], ["Mg", 0.4513, 0.3461, 0.6931], ["O", 0.2623, 0.1756, 0.8442], ["O", 0.4143, 0.47, 0.6464], ["Mg", 0.6449, 0.5669, 0.6066], ["Si", 0.3536, 0.9619, 0.736], ["O", 0.4229, 0.6716, 0.8189], ["Mg", 0.498, 0.5974, 0.3312], ["O", 0.6657, 0.0529, 0.7892], ["O", 0.636, 0.985, 0.6067], ["O", 0.1373, 0.915, 0.4122], ["O", 0.7735, 0.3817, 0.5677], ["O", 0.8124, 0.8812, 0.5021], ["O", 0.8668, 0.6393, 0.5978], ["O", 0.6399, 0.7297, 0.5766], ["Mg", 0.8185, 0.3344, 0.4929], ["Si", 0.0085, 0.2871, 0.824], ["O", 0.3197, 0.4456, 0.4735], ["Si", 0.7624, 0.1123, 0.6375], ["O", 0.2979, 0.1462, 0.5281], ["O", 0.0057, 0.889, 0.2088], ["O", 0.2861, 0.5302, 0.7259], ["Si", 0.2307, 0.9804, 0.5353], ["O", 0.2073, 0.726, 0.3402], ["Mg", 0.6765, 0.8456, 0.6387], ["Si", 0.9135, 0.5448, 0.5665], ["O", 0.842, 0.9985, 0.2829], ["Si", 0.646, 0.7774, 0.5181], ["Mg", 0.2372, 0.3513, 0.3637], ["Si", 0.0748, 0.9422, 0.7419], ["O", 0.5932, 0.5254, 0.7374], ["Si", 0.9458, 0.6252, 0.7704], ["O", 0.0195, 0.0965, 0.5539], ["O", 0.2228, 0.9667, 0.7635], ["O", 0.5181, 0.376, 0.4489], ["O", 0.6234, 0.1706, 0.4844], ["O", 0.6755, 0.761, 0.346], ["Si", 0.3024, 0.3066, 0.8085], ["O", 0.547, 0.6434, 0.258], ["Mg", 0.5724, 0.0792, 0.4172], ["Si", 0.0065, 0.2383, 0.556], ["O", 0.7079, 0.8047, 0.7678], ["O", 0.9408, 0.9616, 0.372], ["Mg", 0.5541, 0.0203, 0.5449], ["Mg", 0.281, 0.0238, 0.356], ["O", 0.9613, 0.7794, 0.7527], ["Mg", 0.1449, 0.4384, 0.4605], ["O", 0.7518, 0.7271, 0.6715], ["Mg", 0.9217, 0.7111, 0.6687], ["Mg", 0.8846, 0.3671, 0.7146], ["Si", 0.4736, 0.4753, 0.486], ["O", 0.6295, 0.6723, 0.8733], ["O", 0.9679, 0.8649, 0.8655], ["O", 0.0213, 0.0404, 0.7648], ["O", 0.0489, 0.3807, 0.6715], ["O", 0.0631, 0.8926, 0.5119], ["O", 0.8003, 0.0385, 0.6827], ["Si", 0.902, 0.268, 0.3814], ["Si", 0.082, 0.0269, 0.4072], ["O", 0.5332, 0.1676, 0.5815], ["Si", 0.042, 0.8362, 0.2619], ["Si", 0.844, 0.5001, 0.3787], ["O", 0.4557, 0.4399, 0.8267], ["Si", 0.9787, 0.9819, 0.5085], ["O", 0.529, 0.7178, 0.6921], ["O", 0.8186, 0.5826, 0.811], ["O", 0.8651, 0.3823, 0.4112], ["Mg", 0.0634, 0.0556, 0.8452], ["O", 0.9834, 0.3052, 0.5046], ["O", 0.3242, 0.9537, 0.675], ["Si", 0.0892, 0.6215, 0.2989], ["O", 0.2043, 0.6484, 0.4396], ["O", 0.5595, 0.2226, 0.8338], ["Mg", 0.7369, 0.7885, 0.2703], ["O", 0.489, 0.1161, 0.7435], ["O", 0.9428, 0.5629, 0.5056], ["O", 0.3263, 0.9193, 0.5124], ["O", 0.9606, 0.2726, 0.7631], ["Mg", 0.1466, 0.3297, 0.7287], ["O", 0.8786, 0.1993, 0.5935], ["O", 0.3045, 0.2866, 0.7469], ["Mg", 0.8444, 0.0541, 0.7605], ["O", 0.1184, 0.5035, 0.2751], ["Si", 0.6516, 0.6856, 0.7222], ["Mg", 0.764, 0.9597, 0.3569], ["O", 0.3778, 0.8398, 0.7567], ["O", 0.732, 0.3239, 0.7639], ["O", 0.9446, 0.2583, 0.2255], ["O", 0.08, 0.9378, 0.6782], ["Mg", 0.8442, 0.7556, 0.3639], ["O", 0.4263, 0.8608, 0.4028], ["O", 0.9396, 0.1322, 0.8461], ["O", 0.3557, 0.5228, 0.9024], ["Mg", 0.3748, 0.7968, 0.4773], ["Mg", 0.6349, 0.4283, 0.7975], ["O", 0.3334, 0.5848, 0.366], ["Mg", 0.3245, 0.3097, 0.5877], ["O", 0.4376, 0.4036, 0.3559], ["O", 0.3021, 0.1811, 0.6449], ["Mg", 0.2582, 0.6419, 0.7789], ["O", 0.0599, 0.3187, 0.3993], ["Mg", 0.056, 0.0773, 0.3066], ["Mg", 0.5484, 0.8472, 0.7852], ["O", 0.1581, 0.9714, 0.2938], ["Si", 0.6203, 0.1713, 0.7836], ["H", 0.0751, 0.9334, 0.1821], ["H", 0.8378, 0.0642, 0.2593], ["H", 0.4967, 0.5985, 0.2275], ["H", 0.9934, 0.2622, 0.1942], ["H", 0.2608, 0.4929, 0.8921], ["H", 0.0139, 0.817, 0.8788], ["H", 0.4603, 0.1731, 0.843], ["H", 0.0081, 0.4843, 0.841]]}, "definitions": "The barrier for holes is the channel's valence edge less the insulator's, and that for electrons is the insulator's conduction edge less the channel's. By our own rule, the glass's valence edge passes over one filled level for every 20 anions, which in oxides usually puts it 0.2 to 0.7 eV under the highest, and with nitrogen can put it further. Its conduction edge passes over up to as many empty levels that are spread over fewer than ten atoms.", "run_times": ["r²SCAN and HSE06 on the channel in our DFT code, 2 runs (3 to 12 atoms): 8 to 30 s each on 16 vCPUs (AMD EPYC, Intel Xeon).", "melt, quench and vibrations of the glass with PET-MAD, 6 runs (120 atoms): 3,242 to 4,259 s each on 4 vCPUs (AMD EPYC).", "r²SCAN relaxation of the glass in our DFT code, 6 runs (120 atoms): 161 to 710 s each on 16 vCPUs (Intel Xeon).", "levels of the glass in our DFT code, once with HSE06 and twice with dielectric-dependent PBE0, 6 runs (120 atoms): 285 to 844 s each on 16 vCPUs (AMD EPYC, Intel Xeon).", "melt and quench of the film with PET-MAD, 16 runs (147 atoms): 1,619 to 2,814 s each on 4 vCPUs (AMD EPYC).", "relaxation of the sheet on the film with PET-MAD and D3, 16 runs (183 atoms): 581 to 711 s each on 4 vCPUs (AMD EPYC).", "r²SCAN+rVV10 relaxation of the stack in our DFT code, 16 runs (183 atoms): 52 to 337 s each on 16 vCPUs (AMD EPYC, Intel Xeon)."]}